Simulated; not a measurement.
{"formula": "Mo5Si3", "space_group": "I4/mcm", "property": "relaxed structure and ground state", "method": {"name": "HSEsol", "program": "dft", "in_general": "The crystal is relaxed with density functional theory in a plane-wave PAW code, using HSEsol, a hybrid of PBEsol with a quarter of exact exchange at short range, with spin. DFT starts from a learned potential's guess (PET-MAD or PET-OMat) where that lies near the starting structure, and from the starting structure too where the guess goes far. A few collinear magnetic orders are tried wherever a moment survives, and the relaxation keeps the starting symmetry unless such an order lowers it. All this is at 0 K, for perfectly ordered crystals, without zero-point energy, spin–orbit coupling, a Hubbard U or long-range dispersion forces. Here r²SCAN relaxes each crystal first and searches its magnetic orders. HSEsol then relaxes it again on a coarser k-mesh, and its energy is corrected to the usual mesh by the change that r²SCAN shows between the two. In HSE06, where we tested it, that leaves an error of about 2 meV per atom in an insulator, and up to 20 in a metal. Where both functionals give a crystal no moments and a gap of over 0.15 eV, and r²SCAN shows that the coarser mesh displaces its structure, that is corrected in the same way.", "caveats": ["HSEsol keeps HSE06's screening length, which HSE06's authors chose partly by its agreement with 13 solids' measured band gaps."]}, "notes": ["HSEsol began from r²SCAN's result, and ran on a coarser k-mesh. Its energy is corrected to the usual mesh by the change that r²SCAN shows between the two, which in a metal leaves it uncertain by 5 to 20 meV per atom."], "structure": {"cell": {"a": 9.558, "c": 4.836}, "sites": [["Mo", "4b", 0, 0.5, 0.25], ["Mo", "16k", 0.0773, 0.2248, 0], ["Si", "4a", 0, 0, 0.25], ["Si", "8h", 0.1673, 0.6673, 0]], "relaxed_in": "HSEsol", "starting_structure": "a measured one from the Crystallography Open Database", "before_relaxation": {"space_group": "I4/mcm", "cell": {"a": 9.62, "c": 4.9}, "sites": [["Mo", "4b", 0, 0.5, 0.25], ["Mo", "16k", 0.074, 0.223, 0], ["Si", "4a", 0, 0, 0.25], ["Si", "8h", 0.17, 0.67, 0]]}}, "values": {"volume_Å3_per_atom": 13.81, "density_g_per_cm3": 8.48, "formation_energy_eV_per_atom": -0.443, "band_gap_eV": 0.0, "magnetic_order": "none"}, "measured": ["Measured at an unlisted temperature: a = 9.620 Å and c = 4.900 Å (Acta Chemica Scandinavica 9, 1107, 1955; COD 1537674). The relaxed volume is 2.6% smaller. In the measured cell, the relaxed fractional coordinates put every atom within 0.04 Å of its measured place."], "notes_on_the_results": {"notes": ["Relaxed Mo₅Si₃: space group I4/mcm, 16 atoms in the primitive cell, 13.81 Å³ per atom, 8.48 g/cm³", "Neighbours: Mo1 has 10 Mo (2 at 2.42 and 8 at 2.99 Å) and 4 Si at 2.56 Å. Mo2 has 6 Si at 2.50 to 2.77 Å and 9 Mo at 2.68 to 3.21 Å. Si1 has 2 Si at 2.42 Å and 8 Mo at 2.57 Å. Si2 has 10 Mo (2 at 2.50, 4 at 2.56 and 4 at 2.77 Å).", "Formation energy: −0.443 eV per atom, from bcc Mo (space group Im-3m) and Si (space group Fd-3m).", "Magnetism: no moments. No lower state with moments came from a search in r²SCAN, or from a start with high spins in HSEsol.", "r²SCAN had relaxed the crystal to 14.22 Å³ per atom.", "Band gap (HSEsol): none, so it is a metal."]}, "run_times": {"this_calculation": ["The learned potential PET-MAD, first guess at the structure, which DFT may not use (16 atoms): 11 s on 4 vCPUs (AMD EPYC).", "r²SCAN single point, 9 runs: from 5 s (16 atoms, 81 k-points) to 32 s (32 atoms, 80 k-points, spin-polarised, light settings) on 4 vCPUs, summing to 2.6 min.", "r²SCAN single point, 4 runs: from 5 s (16 atoms, 160 k-points, spin-polarised, light settings) to 11 s (32 atoms, 80 k-points, spin-polarised, light settings) on 16 vCPUs (AMD EPYC), summing to 32 s.", "r²SCAN relaxation, 2 runs (16 atoms): 15 s (160 k-points, 5 steps) and 19 s (375 k-points, 4 steps) on 4 vCPUs (AMD EPYC 9R45).", "HSEsol single point, 3 runs (16 atoms, 81 k-points): from 42 s to 8.7 min (spin-polarised) on 16 vCPUs, summing to 12 min.", "HSEsol relaxation (16 atoms, 81 k-points, 5 steps): 10 min on 16 vCPUs (Intel Xeon).", "Together these used 6.3 vCPU-hours."]}}